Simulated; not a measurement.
{"formula": "Ag2Au3", "space_group": "I4/mmm", "property": "Mössbauer parameters", "of": {"nucleus": "197Au"}, "method": {"name": "r²SCAN", "program": "dft", "known_error": "Those of linear gold(I) were 11 to 38% too small, and those of square-planar gold(III) up to 1.9 mm/s off, most of all where the measured one is near zero."}, "notes": ["Spin–orbit coupling is left out, which can move the gradients at and beside Au. In our tests it moved some heavy elements' by next to nothing, and Bi's in Bi₂Se₃ by over half."], "structure": {"cell": {"a": 2.894, "c": 20.769}, "sites": [["Ag", "4e", 0, 0, 0.4], ["Au", "2a", 0, 0, 0], ["Au", "4e", 0, 0, 0.1991]], "relaxed_in": "r²SCAN", "starting_structure": "a calculated one from the Alexandria database"}, "values": {"sites": {"Au1": {"isomer_shift_mm_per_s": null, "quadrupole_splitting_mm_per_s": 0.64, "Vzz_1e21_V_per_m2": 5.99, "asymmetry": 0, "Vzz_axis": "along c"}, "Au2": {"isomer_shift_mm_per_s": null, "quadrupole_splitting_mm_per_s": 0.27, "Vzz_1e21_V_per_m2": 2.51, "asymmetry": 0, "Vzz_axis": "along c"}}}, "ground_state": {"method": "r²SCAN", "program": "dft", "energy_above_hull_meV_per_atom": 6, "magnetic_order": "none"}, "notes_on_the_results": {"notes": ["The parameters are for atoms at rest. Velocities are for the γ ray of 77.3 keV. The splitting has the sign of eQVzz, for the ground level's tabulated quadrupole moment Q of +547 mb (Stone, IAEA, INDC(NDS)-0833, 2021). A site's number counts its element's sites in the structure's order.", "At Au1 the isomer shift comes out as +0.67 mm/s.", "At Au2 the isomer shift comes out as −0.03 mm/s.", "By Löwdin's projections in the DFT code, Au1's d orbitals hold 9.79 electrons, and dxy + dx²−y² − (dxz + dyz)/2 − dz² is −0.01, with z along the axis of Vzz; Au2's d orbitals hold 9.79 electrons, and dxy + dx²−y² − (dxz + dyz)/2 − dz² is −0.01, with z along the axis of Vzz. These counts move charge from anions to cations, so they compare only between sites with like neighbours, and to about 0.03 electron. A positive imbalance makes Vzz more positive, but uneven p orbitals, which aren't counted, often outweigh it.", "The isomer shift is against a source in Pt, from the density at the nucleus by a straight line that is fitted to the measured shifts of 12 sites. It misses those by nearly a fifth of their range, so the shift isn't given as a value.", "The remaining notes are on the crystal's structure and ground state.", "Another structure of this formula, one from OQMD in space group P4/m, lies 6 meV per atom below the crystal."]}, "run_times": {"this_property": ["r²SCAN single point with electric field gradients (5 atoms, 4,608 k-points): 46 s on 4 vCPUs (Intel Xeon).", "r²SCAN single point with electric field gradients on a coarser k-mesh as a check (5 atoms, 2,048 k-points): 25 s on 4 vCPUs (Intel Xeon).", "r²SCAN single point (5 atoms, 1,152 k-points): 15 s on 4 vCPUs (AMD EPYC).", "Together these used 5.7 vCPU-minutes."]}}